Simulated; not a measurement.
{"formula": "WBe12", "space_group": "I4/mmm", "property": "surface energy and work function", "of": {"face": "(1 1 0)", "termination": "half a plane of Be, with 2 Be at 0.76 Å and 2 Be at 1.47 Å beneath it as cut"}, "method": {"name": "r²SCAN on a slab", "program": "dft", "known_error": "In our r²SCAN tests, work functions were 0.2 eV too low on average and up to 0.7 (37 faces of 16 crystals), and five elements' mean surface energies within 21% of measurement; compounds' are untested."}, "notes": ["The surface stress is rough: in our test on one face of a metal, it went from 0.8 to 1.9 N/m with the mesh and the thickness.", "The cut leaves half of one plane on each side, and a face that ends in a whole plane can have very different values.", "The cut breaks 84.4 Be–Be (2.10 to 2.59 Å) and 9.4 W–Be (2.75 Å) bonds per nm², for the two new faces together.", "The slab is bare and stoichiometric. A learned potential (PET-OMat) chose its cut and starting positions, from which r²SCAN relaxed it. A reconstruction may have been missed, and no other thickness was tried.", "The values leave out spin–orbit coupling."], "values": {"surface_energy_J_per_m2": 2.46, "work_function_eV": 4.87, "tensile_surface_stress_averaged_over_directions_N_per_m": 2.3, "outer_atoms_move_out_from_slab_middle_A": {"Be": -0.08}}, "structure": {"cell": {"a": 7.197, "c": 4.193}, "sites": [["W", "2a", 0, 0, 0], ["Be", "8f", 0.25, 0.25, 0.25], ["Be", "8i", 0.3508, 0, 0], ["Be", "8j", 0.2897, 0.5, 0]], "relaxed_in": "r²SCAN", "starting_structure": "a calculated one from the Materials Project", "slab": {"atoms": 78, "thickness_A": 15.3, "surface_cell": {"a": 4.19, "b": 10.18, "gamma": 90.0}}}, "ground_state": {"method": "r²SCAN", "program": "dft", "energy_above_hull_meV_per_atom": 0, "magnetic_order": "none"}, "notes_on_the_results": {"notes": ["Another cut of this face gives 2.46 J/m², as the mean of its two sides."]}, "run_times": {"this_property": ["The learned potential PET-OMat, first guess at the structure, which DFT may not use (13 atoms): 13 s on 4 vCPUs (AMD EPYC).", "The learned potential PET-OMat, screening and relaxations of candidate slabs, 3 runs (at most 112 atoms): from 59 s (1 face) to 3.3 min (12 faces) on 16 vCPUs, summing to 5.6 min.", "r²SCAN relaxation in a fixed cell, 4 runs (cell with vacuum): from 16 s (39 atoms, 54 k-points, 5 steps) to 1.7 min (78 atoms, 28 k-points, 6 steps) on 16 vCPUs, summing to 4.3 min.", "r²SCAN relaxation in a fixed cell (39 atoms, 49 k-points, cell with vacuum, 6 steps): 4 s on one H100 GPU.", "r²SCAN single point, 5 runs: from 13 s (39 atoms, 104 k-points, cell with vacuum) to 2.1 min (78 atoms, 50 k-points, cell with vacuum) on 16 vCPUs, summing to 4.2 min.", "r²SCAN single point, 5 runs: from 10 s (13 atoms, 13×13×13 k-mesh) to 98 s (13 atoms, 1,976 k-points) on 4 vCPUs, summing to 4.7 min.", "Together these used 4.1 vCPU-hours and 4 s of an H100.", "These runs were for 5 cuts of its faces together."]}}